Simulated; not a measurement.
{"formula": "MgCr6P4", "space_group": "P-6m2", "property": "plasma frequency and Fermi velocity", "method": {"name": "r²SCAN", "program": "The DFT code and BoltzTraP2 26.3.1", "known_error": "In our tests on 28 metals, its plasma frequencies missed the measured ones by 13% in the median and were mostly too high, most of all in the magnets Fe and FeSn, at 1.7 and 2.6 times the measured."}, "notes": ["BoltzTraP2 interpolated the bands from 330 irreducible k-points. The sums over the Fermi surface are at 300 K, without spin–orbit coupling, averaged over magnetic domains. The plasma frequency is Drude's, unscreened. All electrons are taken to have one mean free path λ, which isn't calculated. Correlations that make electrons heavier are left out.", "These are the figures of the magnetic order that is given, and can change much with that order.", "The remaining notes are on the crystal's structure and ground state.", "r²SCAN puts the magnetic metals Cr, Fe and Co too low in energy beside many of their compounds, so one that has been made can seem unstable, most of all where that element is among its competing phases.", "r²SCAN can give a metal moments that are too large, or that the real one lacks, and can choose the wrong order.", "r²SCAN's large moments on Cr made several metals' volumes over 5% too large in our tests."], "caution": "The crystal's structure or ground state is in some doubt; see the notes after the results.", "structure": {"cell": {"a": 7.097, "c": 3.498}, "sites": [["Mg", "1a", 0, 0, 0], ["Cr", "3j", 0.5397, 0.4603, 0], ["Cr", "3k", 0.2052, 0.7948, 0.5], ["P", "1c", "1/3", "2/3", 0], ["P", "3k", 0.8244, 0.1756, 0.5]], "relaxed_in": "r²SCAN", "starting_structure": "a calculated one from the Open Quantum Materials Database"}, "values": {"plasma_frequency_eV": 1.57, "rms_fermi_velocity_1e5_m_per_s": 1.58, "resistivity_times_mean_free_path_1e-16_ohm_m2": 35.8, "lowest_plasma_frequency_eV": 1.04, "highest_plasma_frequency_eV": 2.28, "resistivity_times_mean_free_path_along_best_axis_1e-16_ohm_m2": 19.4, "resistivity_times_mean_free_path_along_worst_axis_1e-16_ohm_m2": 61.8}, "ground_state": {"method": "r²SCAN", "program": "dft", "energy_above_hull_meV_per_atom": 14, "magnetic_order": "antiferromagnetic"}, "notes_on_the_results": {"notes": ["The plasma frequency is 1.04 eV in the ab plane and 2.28 along c, with a root mean square of 1.57. On their own k-mesh, these sums have 0.52 states per eV and atom at the Fermi level.", "The resistivity times λ is 61.8 × 10⁻¹⁶ Ω m² in the ab plane and 19.4 along c, with a harmonic mean of 35.8.", "The remaining notes are on the crystal's structure and ground state.", "A non-collinear magnetic order, of which none was calculated, is likely to be lower.", "In its magnetic order, a distortion strains the crystal by up to 0.5% and shifts atoms by up to 0.08 Å, which is averaged out in the structure that is given."]}, "run_times": {"this_property": ["r²SCAN single point with band energies, 5 runs (22 atoms, 300 k-points, spin-polarised): from 47 s (bands at 54 k-points) to 4.2 min (bands at 320 k-points) on 16 vCPUs (AMD EPYC), summing to 11 min.", "BoltzTraP2, band interpolation and Boltzmann transport, 3 runs (22 atoms, 14 bands): from 4 s (132 irreducible k-points) to 8 s (330 irreducible k-points) on 4 vCPUs (Intel Xeon), summing to 18 s.", "Together these used 2.9 vCPU-hours."]}}